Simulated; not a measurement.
{"formula": "TaCu4Zn5", "space_group": "P4/mmm", "property": "electric field gradients and quadrupole couplings", "method": {"name": "r²SCAN", "program": "dft", "known_error": "In our tests on 74 crystals, 83 quadrupole couplings of various elements lay typically 10% from the measured ones, and within 25% four times in five, though small ones can be far off."}, "notes": ["The gradients are for atoms at rest. Vzz is the tensor's principal value of largest size. A coupling is the size of eQVzz/h, for the isotope's tabulated quadrupole moment Q (Stone, IAEA, INDC(NDS)-0833, 2021). A site's number counts its element's sites in the structure's order.", "Spin–orbit coupling is left out, which can move the gradients at and beside Ta. In our tests it moved some heavy elements' by next to nothing, and Bi's in Bi₂Se₃ by over half."], "caution": "Some of these results are doubtful; see the notes after them.", "values": {"sites": {"Ta": {"Vzz_1e21_V_per_m2": 19.0, "asymmetry": 0.0, "isotope": "181Ta", "quadrupole_coupling_size_MHz": 1460, "highest_NQR_line_MHz": 313}, "Cu1": {"Vzz_1e21_V_per_m2": 0.67, "asymmetry": 0.0, "Vzz_axis": "along c", "isotope": "63Cu", "quadrupole_coupling_size_MHz": 3.54, "highest_NQR_line_MHz": 1.77}, "Cu2": {"Vzz_1e21_V_per_m2": 0.92, "asymmetry": 0.0, "Vzz_axis": "along c", "isotope": "63Cu", "quadrupole_coupling_size_MHz": 4.89, "highest_NQR_line_MHz": 2.45}, "Zn1": {"Vzz_1e21_V_per_m2": null}, "Zn2": {"Vzz_1e21_V_per_m2": -1.53, "asymmetry": 0.0, "isotope": "67Zn", "quadrupole_coupling_size_MHz": 4.51, "highest_NQR_line_MHz": 1.35}, "Zn3": {"Vzz_1e21_V_per_m2": -0.24, "asymmetry": 0.0, "isotope": "67Zn", "quadrupole_coupling_size_MHz": 0.695, "highest_NQR_line_MHz": 0.208}}}, "structure": {"cell": {"a": 2.851, "c": 16.102}, "sites": [["Ta", "1a", 0, 0, 0], ["Cu", "2g", 0, 0, 0.2152], ["Cu", "2g", 0, 0, 0.4057], ["Zn", "1d", 0.5, 0.5, 0.5], ["Zn", "2h", 0.5, 0.5, 0.1209], ["Zn", "2h", 0.5, 0.5, 0.31]], "relaxed_in": "r²SCAN", "starting_structure": "a calculated one from the Alexandria database"}, "ground_state": {"method": "r²SCAN", "program": "dft", "energy_above_hull_meV_per_atom": 23, "magnetic_order": "none"}, "notes_on_the_results": {"notes": ["In 10²¹ V/m², Vzz comes out as +0.28 (asymmetry 0.00) at Zn1. That isn't given as a value, since it changes much with the k-points.", "At Cu2, a coarser mesh of k-points changes the gradient by 13%.", "By Löwdin's projections, Cu1's d orbitals hold 9.82 electrons, and dxy + dx²−y² − (dxz + dyz)/2 − dz² is 0.00, with z along the axis of Vzz; Cu2's d orbitals hold 9.82 electrons, and dxy + dx²−y² − (dxz + dyz)/2 − dz² is 0.00, with z along the axis of Vzz. These counts move charge from anions to cations, so they compare only between sites with like neighbours, and to about 0.03 electron. A positive imbalance makes Vzz more positive, but uneven p orbitals, which aren't counted, often outweigh it.", "At Ta, Zn2 and Zn3, a coarser mesh of k-points may change the gradient by up to a quarter, or by 0.04 × 10²¹ V/m² where it is small."]}, "run_times": {"this_property": ["r²SCAN single point with electric field gradients (10 atoms, 3,072 k-points): 22 s on 16 vCPUs (AMD EPYC).", "r²SCAN single point with electric field gradients (10 atoms, 1,452 k-points): 39 s on 4 vCPUs (AMD EPYC).", "r²SCAN single point (10 atoms, 676 k-points): 28 s on 4 vCPUs (AMD EPYC).", "Together these used 10 vCPU-minutes."]}}